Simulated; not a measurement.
{"series": "on hydroxylated monoclinic ZrO₂(-111), with 2.3 terminal OH, 2.3 bridging OH and 2.3 H₂O per nm²: a precursor of Zr binds at O–H and loses NMe₂ as HNMe₂", "what_changes": "the rest of the precursor", "about": "These values are gathered from the members' own records, and the series may have further members that aren't given here. A pair of members is compared in the methods that have both. The methods disagree on it if two put it in opposite orders, each by more than any stated margin, and it's otherwise too close to tell if one is within that margin. Signs are counted likewise. A percentage is null where the mean size is within the margin. Agreement between methods doesn't show that they're right.", "quantities": [{"quantity": "the barrier from the lowest earlier minimum on the surface to the saddle, in eV", "methods_and_checks": ["Plane-wave PAW DFT on slabs in the DFT code, with no zero-point terms. A learned potential proposed the structures, r²SCAN+rVV10 converged them, and any other method is a single point on those. This sort of step missed our check against measurements. Against 4 measured apparent activation energies, of silanes with silica's OH and of water with Al–CH₃, with zero-point terms added, r²SCAN+rVV10 was off by 0.27 eV on average (31% of their mean size), and too low in 2. On the same structures the error was 0.26 eV (30%) in HSE06-D3(BJ), 0.28 eV (33%) in rev-vdW-DF2, 0.48 eV (56%) in RPBE. Of 5 differences over 0.3 eV between those cases, r²SCAN+rVV10 had the right sign in 3, and was off by 0.45 eV (55%) on average. One reference was measured in supercritical CO₂, and one is our slope through two measured rates. No barrier of a metal precursor, or on a nitride, was checked. As a rough test of energies, one molecule's ligand exchanges in r²SCAN+rVV10 released this share of a whole cycle's measured heat, which includes the film's condensation: 72% for Al₂O₃. RPBE has no dispersion term, so can put a state that dispersion binds, as it does a large adsorbed molecule, far too high. The methods' agreement is therefore also counted without it."], "members": [{"member": "Zr(NMe₂)₄", "note": "Its own record lists a doubt.", "r²SCAN+rVV10": 0.01, "HSE06-D3(BJ)": 0.03, "rev-vdW-DF2": 0.01, "RPBE": 0.05, "ωB97M-V": 0.03}, {"member": "ZrCp(NMe₂)₃", "note": "Its own record lists a doubt.", "r²SCAN+rVV10": 0.19, "HSE06-D3(BJ)": 0.2, "rev-vdW-DF2": 0.19, "RPBE": 0.14, "ωB97M-V": 0.16}], "agreement": {"margin": 0.03, "all methods but RPBE": {"on_each_member's_sign": {"agree": 1, "disagree": 0, "too_close_to_tell": 1}, "on_each_pair's_order": {"agree": 1, "disagree": 0}}, "all methods": {"on_each_member's_sign": {"agree": 1, "disagree": 0, "too_close_to_tell": 1}, "on_each_pair's_order": {"agree": 1, "disagree": 0}}, "HSE06-D3(BJ) against r²SCAN+rVV10": {"on_each_member's_sign": {"agree": 1, "disagree": 0, "too_close_to_tell": 1}, "on_each_pair's_order": {"agree": 1, "disagree": 0}, "mean_difference": 0.015, "mean_absolute_difference_as_percent_of_the_mean_size": 15.0, "mean_absolute_difference_in_changes_between_members_as_percent_of_their_mean_size": 5.6}, "rev-vdW-DF2 against r²SCAN+rVV10": {"on_each_member's_sign": {"agree": 1, "disagree": 0, "too_close_to_tell": 1}, "on_each_pair's_order": {"agree": 1, "disagree": 0}, "mean_difference": 0.0, "mean_absolute_difference_as_percent_of_the_mean_size": 0.0, "mean_absolute_difference_in_changes_between_members_as_percent_of_their_mean_size": 0.0}, "ωB97M-V against r²SCAN+rVV10": {"on_each_member's_sign": {"agree": 1, "disagree": 0, "too_close_to_tell": 1}, "on_each_pair's_order": {"agree": 1, "disagree": 0}, "mean_difference": -0.005, "mean_absolute_difference_as_percent_of_the_mean_size": 25.0, "mean_absolute_difference_in_changes_between_members_as_percent_of_their_mean_size": 27.8}, "RPBE against r²SCAN+rVV10": {"on_each_member's_sign": {"agree": 1, "disagree": 0, "too_close_to_tell": 1}, "on_each_pair's_order": {"agree": 1, "disagree": 0}, "mean_difference": -0.005, "mean_absolute_difference_as_percent_of_the_mean_size": 45.0, "mean_absolute_difference_in_changes_between_members_as_percent_of_their_mean_size": 50.0}}}, {"quantity": "the largest rise on the whole way from the reactants to the products, any desorption included, in eV", "methods_and_checks": ["Plane-wave PAW DFT on slabs in the DFT code, with no zero-point terms. A learned potential proposed the structures, r²SCAN+rVV10 converged them, and any other method is a single point on those. This sort of step missed our check against measurements. Against 4 measured apparent activation energies, of silanes with silica's OH and of water with Al–CH₃, with zero-point terms added, r²SCAN+rVV10 was off by 0.27 eV on average (31% of their mean size), and too low in 2. On the same structures the error was 0.26 eV (30%) in HSE06-D3(BJ), 0.28 eV (33%) in rev-vdW-DF2, 0.48 eV (56%) in RPBE. Of 5 differences over 0.3 eV between those cases, r²SCAN+rVV10 had the right sign in 3, and was off by 0.45 eV (55%) on average. One reference was measured in supercritical CO₂, and one is our slope through two measured rates. No barrier of a metal precursor, or on a nitride, was checked. As a rough test of energies, one molecule's ligand exchanges in r²SCAN+rVV10 released this share of a whole cycle's measured heat, which includes the film's condensation: 72% for Al₂O₃. RPBE has no dispersion term, so can put a state that dispersion binds, as it does a large adsorbed molecule, far too high. The methods' agreement is therefore also counted without it."], "members": [{"member": "Zr(NMe₂)₄", "note": "Its own record lists a doubt.", "r²SCAN+rVV10": 0.01, "HSE06-D3(BJ)": 0.03, "rev-vdW-DF2": 0.01, "RPBE": 1.33, "ωB97M-V": 0.03}, {"member": "ZrCp(NMe₂)₃", "note": "Its own record lists a doubt.", "r²SCAN+rVV10": 0.19, "HSE06-D3(BJ)": 0.2, "rev-vdW-DF2": 0.19, "RPBE": 1.01, "ωB97M-V": 0.16}], "agreement": {"margin": 0.03, "all methods but RPBE": {"on_each_member's_sign": {"agree": 1, "disagree": 0, "too_close_to_tell": 1}, "on_each_pair's_order": {"agree": 1, "disagree": 0}}, "all methods": {"on_each_member's_sign": {"agree": 1, "disagree": 0, "too_close_to_tell": 1}, "on_each_pair's_order": {"agree": 0, "disagree": 1}}, "HSE06-D3(BJ) against r²SCAN+rVV10": {"on_each_member's_sign": {"agree": 1, "disagree": 0, "too_close_to_tell": 1}, "on_each_pair's_order": {"agree": 1, "disagree": 0}, "mean_difference": 0.015, "mean_absolute_difference_as_percent_of_the_mean_size": 15.0, "mean_absolute_difference_in_changes_between_members_as_percent_of_their_mean_size": 5.6}, "rev-vdW-DF2 against r²SCAN+rVV10": {"on_each_member's_sign": {"agree": 1, "disagree": 0, "too_close_to_tell": 1}, "on_each_pair's_order": {"agree": 1, "disagree": 0}, "mean_difference": 0.0, "mean_absolute_difference_as_percent_of_the_mean_size": 0.0, "mean_absolute_difference_in_changes_between_members_as_percent_of_their_mean_size": 0.0}, "ωB97M-V against r²SCAN+rVV10": {"on_each_member's_sign": {"agree": 1, "disagree": 0, "too_close_to_tell": 1}, "on_each_pair's_order": {"agree": 1, "disagree": 0}, "mean_difference": -0.005, "mean_absolute_difference_as_percent_of_the_mean_size": 25.0, "mean_absolute_difference_in_changes_between_members_as_percent_of_their_mean_size": 27.8}, "RPBE against r²SCAN+rVV10": {"on_each_member's_sign": {"agree": 1, "disagree": 0, "too_close_to_tell": 1}, "on_each_pair's_order": {"agree": 0, "disagree": 1}, "mean_difference": 1.07, "mean_absolute_difference_as_percent_of_the_mean_size": 1070.0, "mean_absolute_difference_in_changes_between_members_as_percent_of_their_mean_size": 277.8}}}, {"quantity": "the saddle's energy from the gas, in eV", "methods_and_checks": ["Plane-wave PAW DFT on slabs in the DFT code, with no zero-point terms. A learned potential proposed the structures, r²SCAN+rVV10 converged them, and any other method is a single point on those. This sort of step missed our check against measurements. Against 4 measured apparent activation energies, of silanes with silica's OH and of water with Al–CH₃, with zero-point terms added, r²SCAN+rVV10 was off by 0.27 eV on average (31% of their mean size), and too low in 2. On the same structures the error was 0.26 eV (30%) in HSE06-D3(BJ), 0.28 eV (33%) in rev-vdW-DF2, 0.48 eV (56%) in RPBE. Of 5 differences over 0.3 eV between those cases, r²SCAN+rVV10 had the right sign in 3, and was off by 0.45 eV (55%) on average. One reference was measured in supercritical CO₂, and one is our slope through two measured rates. No barrier of a metal precursor, or on a nitride, was checked. As a rough test of energies, one molecule's ligand exchanges in r²SCAN+rVV10 released this share of a whole cycle's measured heat, which includes the film's condensation: 72% for Al₂O₃. RPBE has no dispersion term, so can put a state that dispersion binds, as it does a large adsorbed molecule, far too high. The methods' agreement is therefore also counted without it."], "members": [{"member": "Zr(NMe₂)₄", "note": "Its own record lists a doubt.", "r²SCAN+rVV10": -1.65, "HSE06-D3(BJ)": -1.65, "rev-vdW-DF2": -1.16, "RPBE": 1.33, "ωB97M-V": -1.67}, {"member": "ZrCp(NMe₂)₃", "note": "Its own record lists a doubt.", "r²SCAN+rVV10": -0.9, "HSE06-D3(BJ)": -1.05, "rev-vdW-DF2": -0.7, "RPBE": 0.71, "ωB97M-V": -0.99}], "agreement": {"margin": 0.03, "all methods but RPBE": {"on_each_member's_sign": {"agree": 2, "disagree": 0}, "on_each_pair's_order": {"agree": 1, "disagree": 0}}, "all methods": {"on_each_member's_sign": {"agree": 0, "disagree": 2}, "on_each_pair's_order": {"agree": 0, "disagree": 1}}, "HSE06-D3(BJ) against r²SCAN+rVV10": {"on_each_member's_sign": {"agree": 2, "disagree": 0}, "on_each_pair's_order": {"agree": 1, "disagree": 0}, "mean_difference": -0.075, "mean_absolute_difference_as_percent_of_the_mean_size": 5.9, "mean_absolute_difference_in_changes_between_members_as_percent_of_their_mean_size": 20.0}, "rev-vdW-DF2 against r²SCAN+rVV10": {"on_each_member's_sign": {"agree": 2, "disagree": 0}, "on_each_pair's_order": {"agree": 1, "disagree": 0}, "mean_difference": 0.345, "mean_absolute_difference_as_percent_of_the_mean_size": 27.1, "mean_absolute_difference_in_changes_between_members_as_percent_of_their_mean_size": 38.7}, "ωB97M-V against r²SCAN+rVV10": {"on_each_member's_sign": {"agree": 2, "disagree": 0}, "on_each_pair's_order": {"agree": 1, "disagree": 0}, "mean_difference": -0.055, "mean_absolute_difference_as_percent_of_the_mean_size": 4.3, "mean_absolute_difference_in_changes_between_members_as_percent_of_their_mean_size": 9.3}, "RPBE against r²SCAN+rVV10": {"on_each_member's_sign": {"agree": 0, "disagree": 2}, "on_each_pair's_order": {"agree": 0, "disagree": 1}, "mean_difference": 2.29, "mean_absolute_difference_as_percent_of_the_mean_size": 180.0, "mean_absolute_difference_in_changes_between_members_as_percent_of_their_mean_size": 182.7}}}, {"quantity": "the adsorption energy, in eV", "methods_and_checks": ["Plane-wave PAW DFT on slabs in the DFT code, with no zero-point terms. A learned potential proposed the structures, r²SCAN+rVV10 converged them, and any other method is a single point on those. This sort of step missed our check against measurements. Against 4 measured apparent activation energies, of silanes with silica's OH and of water with Al–CH₃, with zero-point terms added, r²SCAN+rVV10 was off by 0.27 eV on average (31% of their mean size), and too low in 2. On the same structures the error was 0.26 eV (30%) in HSE06-D3(BJ), 0.28 eV (33%) in rev-vdW-DF2, 0.48 eV (56%) in RPBE. Of 5 differences over 0.3 eV between those cases, r²SCAN+rVV10 had the right sign in 3, and was off by 0.45 eV (55%) on average. One reference was measured in supercritical CO₂, and one is our slope through two measured rates. No barrier of a metal precursor, or on a nitride, was checked. As a rough test of energies, one molecule's ligand exchanges in r²SCAN+rVV10 released this share of a whole cycle's measured heat, which includes the film's condensation: 72% for Al₂O₃. RPBE has no dispersion term, so can put a state that dispersion binds, as it does a large adsorbed molecule, far too high. The methods' agreement is therefore also counted without it."], "members": [{"member": "Zr(NMe₂)₄", "note": "Its own record lists a doubt. In its adsorbed state a bond of the surface's own has already changed.", "r²SCAN+rVV10": -1.66, "HSE06-D3(BJ)": -1.68, "rev-vdW-DF2": -1.18, "RPBE": 1.28, "ωB97M-V": -1.71}, {"member": "ZrCp(NMe₂)₃", "note": "Its own record lists a doubt.", "r²SCAN+rVV10": -1.1, "HSE06-D3(BJ)": -1.25, "rev-vdW-DF2": -0.89, "RPBE": 0.57, "ωB97M-V": -1.15}], "agreement": {"margin": 0.03, "all methods but RPBE": {"on_each_member's_sign": {"agree": 2, "disagree": 0}, "on_each_pair's_order": {"agree": 1, "disagree": 0}}, "all methods": {"on_each_member's_sign": {"agree": 0, "disagree": 2}, "on_each_pair's_order": {"agree": 0, "disagree": 1}}, "HSE06-D3(BJ) against r²SCAN+rVV10": {"on_each_member's_sign": {"agree": 2, "disagree": 0}, "on_each_pair's_order": {"agree": 1, "disagree": 0}, "mean_difference": -0.085, "mean_absolute_difference_as_percent_of_the_mean_size": 6.2, "mean_absolute_difference_in_changes_between_members_as_percent_of_their_mean_size": 23.2}, "rev-vdW-DF2 against r²SCAN+rVV10": {"on_each_member's_sign": {"agree": 2, "disagree": 0}, "on_each_pair's_order": {"agree": 1, "disagree": 0}, "mean_difference": 0.345, "mean_absolute_difference_as_percent_of_the_mean_size": 25.0, "mean_absolute_difference_in_changes_between_members_as_percent_of_their_mean_size": 48.2}, "ωB97M-V against r²SCAN+rVV10": {"on_each_member's_sign": {"agree": 2, "disagree": 0}, "on_each_pair's_order": {"agree": 1, "disagree": 0}, "mean_difference": -0.05, "mean_absolute_difference_as_percent_of_the_mean_size": 3.6, "mean_absolute_difference_in_changes_between_members_as_percent_of_their_mean_size": 0.0}, "RPBE against r²SCAN+rVV10": {"on_each_member's_sign": {"agree": 0, "disagree": 2}, "on_each_pair's_order": {"agree": 0, "disagree": 1}, "mean_difference": 2.3, "mean_absolute_difference_as_percent_of_the_mean_size": 167.0, "mean_absolute_difference_in_changes_between_members_as_percent_of_their_mean_size": 226.8}}}, {"quantity": "the reaction energy, in eV", "methods_and_checks": ["Plane-wave PAW DFT on slabs in the DFT code, with no zero-point terms. A learned potential proposed the structures, r²SCAN+rVV10 converged them, and any other method is a single point on those. This sort of step missed our check against measurements. Against 4 measured apparent activation energies, of silanes with silica's OH and of water with Al–CH₃, with zero-point terms added, r²SCAN+rVV10 was off by 0.27 eV on average (31% of their mean size), and too low in 2. On the same structures the error was 0.26 eV (30%) in HSE06-D3(BJ), 0.28 eV (33%) in rev-vdW-DF2, 0.48 eV (56%) in RPBE. Of 5 differences over 0.3 eV between those cases, r²SCAN+rVV10 had the right sign in 3, and was off by 0.45 eV (55%) on average. One reference was measured in supercritical CO₂, and one is our slope through two measured rates. No barrier of a metal precursor, or on a nitride, was checked. As a rough test of energies, one molecule's ligand exchanges in r²SCAN+rVV10 released this share of a whole cycle's measured heat, which includes the film's condensation: 72% for Al₂O₃. RPBE has no dispersion term, so can put a state that dispersion binds, as it does a large adsorbed molecule, far too high. The methods' agreement is therefore also counted without it."], "members": [{"member": "Zr(NMe₂)₄", "note": "Its own record lists a doubt.", "r²SCAN+rVV10": -2.94, "HSE06-D3(BJ)": -3.15, "rev-vdW-DF2": -2.47, "RPBE": -0.34, "ωB97M-V": -3.18}, {"member": "ZrCp(NMe₂)₃", "note": "Its own record lists a doubt. In RPBE another of its products lies lower.", "r²SCAN+rVV10": -1.69, "HSE06-D3(BJ)": -1.89, "rev-vdW-DF2": -1.39, "RPBE": -0.14, "ωB97M-V": -1.86}], "agreement": {"margin": 0.03, "all methods but RPBE": {"on_each_member's_sign": {"agree": 2, "disagree": 0}, "on_each_pair's_order": {"agree": 1, "disagree": 0}}, "all methods": {"on_each_member's_sign": {"agree": 2, "disagree": 0}, "on_each_pair's_order": {"agree": 1, "disagree": 0}}, "HSE06-D3(BJ) against r²SCAN+rVV10": {"on_each_member's_sign": {"agree": 2, "disagree": 0}, "on_each_pair's_order": {"agree": 1, "disagree": 0}, "mean_difference": -0.205, "mean_absolute_difference_as_percent_of_the_mean_size": 8.9, "mean_absolute_difference_in_changes_between_members_as_percent_of_their_mean_size": 0.8}, "rev-vdW-DF2 against r²SCAN+rVV10": {"on_each_member's_sign": {"agree": 2, "disagree": 0}, "on_each_pair's_order": {"agree": 1, "disagree": 0}, "mean_difference": 0.385, "mean_absolute_difference_as_percent_of_the_mean_size": 16.6, "mean_absolute_difference_in_changes_between_members_as_percent_of_their_mean_size": 13.6}, "ωB97M-V against r²SCAN+rVV10": {"on_each_member's_sign": {"agree": 2, "disagree": 0}, "on_each_pair's_order": {"agree": 1, "disagree": 0}, "mean_difference": -0.205, "mean_absolute_difference_as_percent_of_the_mean_size": 8.9, "mean_absolute_difference_in_changes_between_members_as_percent_of_their_mean_size": 5.6}, "RPBE against r²SCAN+rVV10": {"on_each_member's_sign": {"agree": 2, "disagree": 0}, "on_each_pair's_order": {"agree": 1, "disagree": 0}, "mean_difference": 2.08, "mean_absolute_difference_as_percent_of_the_mean_size": 89.6, "mean_absolute_difference_in_changes_between_members_as_percent_of_their_mean_size": 84.0}}}]}